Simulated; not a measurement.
{"formula": "BiInS3", "space_group": "P2_1/m", "property": "point defect", "of": {"defect": "S on Bi's site"}, "method": {"name": "HSE06 supercell at one k-point, with the atoms held where r²SCAN+rVV10 left them after a search in PBEsol, and corrected for its size", "program": "VASP 6.6.1, with our DFT code for the band gap and the permittivities, and pydefect 0.10.1 for the correction", "known_error": "This sort of defect wasn't checked systematically, but donors' levels deeper than 0.1 eV were 0.3 eV from measured ones on average, and anion vacancies' 0.5 eV; it binds localised holes less deeply than our study in r²SCAN, by up to 2 eV in the widest gaps."}, "notes": ["Charges from +1 to −1 were calculated, in a supercell of 50 atoms whose images lie 10.2 Å apart. There, at one mean-value k-point, away from Γ, VASP relaxed eleven defect structures with PBEsol, and then, with r²SCAN+rVV10, the best at each charge that the defect held. A relaxation stops, often at its first step in the second functional, once it is predicted to gain under 4 meV more in the first or 8 meV in the second, and that gain is counted. One that runs out of steps may have up to 50 meV left. The size correction (after Kumagai and Oba) uses a static permittivity of 14 to 48 by axis.", "Only the nearest neighbours are listed, so longer bonds may be left out.", "The remaining notes are on the crystal's structure and ground state.", "Without spin–orbit coupling, the gap in r²SCAN+rVV10 of a compound of Pb, Bi or Po can be far wider than the real one, as it is in PbTe and Bi₂Te₃.", "With spin–orbit coupling a gap in r²SCAN+rVV10 is usually too narrow, so it needn't be nearer the real one than the gap without."], "caution": "The crystal's structure or ground state is in some doubt; see the notes after the results.", "values": {"host_band_gap_eV": 1.97, "stable_charges": [1, -1], "further_charges_may_be_stable": true, "transition_levels": [{"charges": "+1/-1", "above_valence_band_eV": 0.86, "below_conduction_band_eV": 1.11}]}, "structure": {"cell": {"a": 6.535, "b": 3.887, "c": 9.791, "beta": 92.66}, "sites": [["Bi", "2e", 0.1092, 0.25, 0.3512], ["In", "2e", 0.7436, 0.25, 0.9946], ["S", "2e", 0.0713, 0.25, 0.851], ["S", "2e", 0.4269, 0.25, 0.1474], ["S", "2e", 0.748, 0.25, 0.4799]], "relaxed_in": "r²SCAN+rVV10", "starting_structure": "a calculated one from the Materials Project"}, "ground_state": {"method": "r²SCAN+rVV10", "program": "our DFT code", "energy_above_hull_meV_per_atom": 29, "magnetic_order": "none"}, "notes_on_the_results": {"notes": ["VASP then ran HSE06 on four of the defect's structures and on the perfect cell, with the atoms held. Those are the states that were stable in r²SCAN or might become so, and the hybrid hasn't tested any other charge. The valence-band top is the perfect cell's highest level, moved by r²SCAN's step from its k-point to the true top, and the gap of 2.0 eV is HSE06's by our DFT code. These values leave out spin–orbit coupling, which narrows the ground state's gap by 0.50 eV.", "As the Fermi level rises through the gap, the defect's charge goes from +1 to −1. (+1/−1) lies 0.86 eV above the valence-band top and 1.11 eV below the conduction-band bottom. It takes more than one electron at once, but there the charge 0 lies 0.03 eV higher, so near that a negative U isn't shown.", "Counting from the valence-band top, the study from r²SCAN+rVV10's energies, in the same gap, has (+1/0) unsettled at 0.72 eV; (0/−1) at 0.95 eV. That study's energy at a charge of 0 isn't plain r²SCAN's, whose self-interaction tends to spread a carrier. The trapped hole's energy is taken from its orbital, as calculated in the same structure without that carrier.", "At a charge of +1, it has 3 S at 2.09 Å, where Bi had 6 S at 2.69 to 2.98 Å (of which 3 S are now 3.34 to 3.44 Å away), and lies 0.6 Å off the site. At a charge of −1, it has 3 S at 2.05 to 3.13 Å, where Bi had 6 S at 2.69 to 2.98 Å (of which 3 S are now 3.32 Å away), and lies 0.4 Å off the site.", "With self-interaction taken out, the study in r²SCAN traps a hole 0.95 eV from the valence-band top, at a charge of 0. Methods can differ by half an eV or more on such a carrier, even on one structure.", "The remaining notes are on the crystal's structure and ground state.", "The crystal lies 29 meV per atom above another structure of this formula, one built by analogy with a form of InSbS₃, in space group Pnma."]}, "run_times": {"this_property": ["Our DFT code, r²SCAN single point, 2 runs (10 atoms): 7 s (36 k-points) and 39 s (150 k-points) on 4 vCPUs.", "Our DFT code, r²SCAN single point with band energies (10 atoms, 36 k-points, bands at 102 k-points): 7 s on 16 vCPUs (Intel Xeon).", "Our DFT code, r²SCAN single point with band energies, 4 runs (10 atoms): from 8 s (72 k-points, bands at 4 k-points) to 15 s (36 k-points, bands at 46 k-points) on 4 vCPUs (Intel Xeon), summing to 48 s.", "Our DFT code, HSE06 single point with band energies (10 atoms, 36 k-points, bands at 5 k-points): 73 s on 16 vCPUs (AMD EPYC).", "Our DFT code, r²SCAN DFPT Γ-point phonons, permittivity and Born charges with their ground state (10 atoms, 60 k-points, further k-points of its own for the field's response): 84 s on 4 vCPUs (AMD EPYC 9R45).", "pydefect, finite-size charge corrections, 15 runs: 2 to 4 s each on 4 vCPUs, summing to 34 s.", "Its runs, timed or not, include those on the perfect crystal, and the semilocal search for the defect's structures."]}}